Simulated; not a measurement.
{"formula": "MgNi4O8", "space_group": "R-3m", "property": "vacancy", "of": {"defect": "Ni vacancy", "site": ["Ni", "3b", 0, 0, 0.5], "charge": 0}, "method": {"name": "r²SCAN+U (U = 2.4 eV on Ni) supercell, relaxed in a fixed cell", "program": "dft", "known_error": ""}, "notes": ["It is in an antiferromagnetic supercell of 104 atoms that repeats every 11.3 Å.", "With a U, the energy of elemental Ni has a shift that is fitted to measured formation enthalpies.", "In the compound the chemical potential of Ni is at most its element's, and wherever it is lower, the vacancy costs less by as much.", "Only the neutral defect was calculated, though in a crystal with a gap a charged one may cost less.", "An element's sites are numbered in the order in which the structure lists them.", "The remaining notes are on the crystal's structure and ground state.", "In our tests on oxides of divalent Mn or Ni, the gap in r²SCAN with a U was mostly too narrow, by up to 1.8 eV.", "r²SCAN+U can choose the wrong magnetic order, or give one to a crystal that really has none."], "caution": "Some of these results are doubtful; see the notes after them.", "values": {"formation_energy_with_its_atom_put_in_its_element_eV": 5.51, "element_as": "Ni's fitted energy", "change_of_net_moment_muB": 0.0}, "structure": {"cell": {"a": 5.65, "c": 14.648}, "sites": [["Mg", "3a", 0, 0, 0], ["Ni", "3b", 0, 0, 0.5], ["Ni", "9d", 0.5, 0, 0.5], ["O", "6c", 0, 0, 0.2312], ["O", "18h", 0.154, 0.846, 0.098]], "relaxed_in": "r²SCAN+U (U = 2.4 eV on Ni)", "starting_structure": "a calculated one from the Materials Project"}, "ground_state": {"method": "r²SCAN+U", "program": "dft", "energy_above_hull_meV_per_atom": 55, "magnetic_order": "antiferromagnetic"}, "notes_on_the_results": {"notes": ["Those differ slightly, which adds to the error of any difference between the runs, and can by itself fail a check.", "Of the sites that DFT relaxed, the cheapest is Ni1.", "Relaxing moves the nearest atoms: 6 O by 0.05 Å outwards on average.", "The crystal's gap in r²SCAN+U is 0.78 eV, and the vacancy leaves 2.0 empty states in it, about 0.3 eV above the valence band.", "If Ni's charge in the crystal is +2, as was assumed, its vacancy leaves two holes. A U can hold them on single atoms, so relaxations were started with them on chosen atoms, and with none chosen. In the lowest, they go partly to 2 Ni at 5.6 Å from the empty site. The moment within those atoms' spheres is 1.1 μB, against 1.7 in the crystal. Of the three starts, one ended in that state. The start on 1 Ni at 5.6 Å and 1 Ni at 5.9 Å ended with them partly on 1 Ni at 5.6 Å, 0.03 eV higher, and with a net moment of 2.0 μB in the cell against the lowest's 0.0. The start on 1 Ni at 5.6 Å and 1 Ni at 8.1 Å ended with them partly on 1 Ni at 5.6 Å, 0.03 eV higher, and with a net moment of 2.0 μB in the cell against the lowest's 0.0. No start put a lone hole on a single anion. Other placements may be lower.", "A learned potential (PET-OMat) gave DFT its first guesses, and found no other low minimum by pushing the atoms around this vacancy. Two further starting structures for DFT, on one of the sites, had a new bond between two of the vacancy's anions. Those gave no clearly lower form. Also relaxed: Ni2 from its first guess, 0.68 eV higher (its largest move is O's 0.14 Å); another Ni2 from its first guess, 0.83 eV higher (its largest move is O's 0.29 Å); another Ni2 from a pushed guess, 1.03 eV higher (its largest move is O's 1.05 Å and its shortest new contact is O–O at 1.28 Å); Ni2 from a pushed guess, 1.04 eV higher, or less, since a start of its electrons didn't finish; Ni1 from a starting structure with bonded anions, 1.36 eV higher."]}, "run_times": {"this_property": ["The learned potential PET-OMat, relaxations of a supercell with a vacancy (103 atoms, 3 defect positions): 1.8 min on 16 vCPUs (AMD EPYC).", "r²SCAN+U relaxation in a fixed cell, 21 runs (2×2×2 k-mesh, spin-polarised): from 69 s (103 atoms, 5 steps) to 8.8 min (103 atoms, 12 steps) on 16 vCPUs, summing to 89 min.", "r²SCAN+U single point (26 atoms, 32 k-points, spin-polarised): 35 s on 4 vCPUs (Intel Xeon).", "r²SCAN+U single point, 2 runs (spin-polarised): 28 s (26 atoms, 200 k-points) and 3.2 min (103 atoms, 50 k-points) on 16 vCPUs (AMD EPYC).", "r²SCAN+U relaxation in a fixed cell, with its SCF unconverged, 2 runs (103 atoms, 2×2×2 k-mesh, spin-polarised, 1 step): 38 to 41 min each on 16 vCPUs (AMD EPYC).", "r²SCAN+U relaxation in a fixed cell (103 atoms, 2×2×2 k-mesh, spin-polarised, 9 steps): 2.2 h on 32 vCPUs (Intel Xeon).", "Together these used 116 vCPU-hours.", "Its runs, timed or not, include those on the perfect crystal, but not any shared ones behind its element's energy."]}}